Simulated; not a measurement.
{"series": "W on Zn in InGaZnO₄", "what_changes": "the dopant's concentration, and with it the shape of its ordered array", "about": "These values are gathered from the members' own records, and the series may have further members that aren't given here. A pair of members is compared in the methods that have both. The methods disagree on it if two put it in opposite orders, each by more than any stated margin, and it's otherwise too close to tell if one is within that margin. Signs are counted likewise. A percentage is null where the mean size is within the margin. Agreement between methods doesn't show that they're right.", "quantities": [{"quantity": "free electrons for each dopant, with holes negative", "methods_and_checks": ["Plane-wave PAW calculations in VASP 6.6.1 (our patched build) of ordered supercells with the undoped lattice, on r²SCAN's structures (with rVV10 in a layered host), with no spin–orbit coupling. Our own script unfolds their bands onto the host's."], "members": [{"member": "4% of the Zn sites (4.9×10²⁰ cm⁻³)", "note": "In r²SCAN, TASK and LAK it has a moment.", "r²SCAN": 2.0, "TASK": 2.0, "LAK": 2.0}, {"member": "6.25% of the Zn sites (7.7×10²⁰ cm⁻³)", "note": "In r²SCAN, TASK and LAK it has a moment.", "r²SCAN": 2.0, "TASK": 2.0, "LAK": 2.0}, {"member": "11.1% of the Zn sites (1.4×10²¹ cm⁻³)", "note": "In HSE06, r²SCAN, TASK and LAK it has a moment.", "HSE06": 2.0, "r²SCAN": 2.0, "TASK": 2.0, "LAK": 2.0}, {"member": "25% of the Zn sites (3.1×10²¹ cm⁻³)", "note": "It lowers its site's symmetry to the point group m. Another site or form lies close, and the other methods might prefer it. In HSE06, r²SCAN, TASK and LAK it has a moment. In r²SCAN, TASK and LAK its carriers are neither clearly free nor clearly bound. In HSE06 its effect on the Fermi level is uncertain. In HSE06, r²SCAN, TASK and LAK a band edge isn't well defined.", "HSE06": 1.0}], "agreement": {"margin": 0.15, "all methods": {"on_each_member's_sign": {"agree": 3, "disagree": 0}, "on_each_pair's_order": {"agree": 0, "disagree": 0, "too_close_to_tell": 3}}, "TASK against r²SCAN": {"on_each_member's_sign": {"agree": 3, "disagree": 0}, "on_each_pair's_order": {"agree": 0, "disagree": 0, "too_close_to_tell": 3}, "mean_difference": 0.0, "mean_absolute_difference_as_percent_of_the_mean_size": 0.0, "mean_absolute_difference_in_changes_between_members_as_percent_of_their_mean_size": null}, "LAK against r²SCAN": {"on_each_member's_sign": {"agree": 3, "disagree": 0}, "on_each_pair's_order": {"agree": 0, "disagree": 0, "too_close_to_tell": 3}, "mean_difference": 0.0, "mean_absolute_difference_as_percent_of_the_mean_size": 0.0, "mean_absolute_difference_in_changes_between_members_as_percent_of_their_mean_size": null}}}, {"quantity": "the change in the gap between the host's band edges, at the undoped lattice, in eV", "methods_and_checks": ["Plane-wave PAW calculations in VASP 6.6.1 (our patched build) of ordered supercells with the undoped lattice, on r²SCAN's structures (with rVV10 in a layered host), with no spin–orbit coupling. Our own script unfolds their bands onto the host's. None of these functionals has the carriers' dynamical screening, which narrows a real doped crystal's gap, and only the hybrid has part of their exchange. The gap's narrowing by carriers missed our check: for Si in β-Ga₂O₃ and Zn in GaAs, HSE06 gave only about 12% of that inferred from measurements, and the meta-GGAs about 5%. For 11 isovalent dopants in tetrahedral hosts and In₂O₃, HSE06's change of gap, with the lattice free, always had the measured sign, and a median error of 0.02 eV, or 18% (15 to 34% in the meta-GGAs). It missed our check on the differences between one host's dopants. The array's shape matters. For 147 dopants in two shapes of cell, scaled to one concentration, r²SCAN's change of gap differed by a median of 0.012 eV (28% of it), and for one in ten by over 0.04 eV, or more than its own size. The edges are the host's own, at 0.33 of the way from Γ to Z and at Γ, and each is the mean of any states that the dopant splits, at one k-point of the cell. Its own states, a split-off one or another valley may lie further into the gap."], "members": [{"member": "4% of the Zn sites (4.9×10²⁰ cm⁻³)", "note": "In r²SCAN, TASK and LAK it has a moment.", "r²SCAN": -0.011, "TASK": -0.04, "LAK": -0.002}, {"member": "6.25% of the Zn sites (7.7×10²⁰ cm⁻³)", "note": "In r²SCAN, TASK and LAK it has a moment.", "r²SCAN": 0.033, "TASK": -0.014, "LAK": 0.046}, {"member": "11.1% of the Zn sites (1.4×10²¹ cm⁻³)", "note": "In HSE06, r²SCAN, TASK and LAK it has a moment.", "HSE06": -0.128, "r²SCAN": 0.127, "TASK": 0.065, "LAK": 0.152}, {"member": "25% of the Zn sites (3.1×10²¹ cm⁻³)", "note": "It lowers its site's symmetry to the point group m. Another site or form lies close, and the other methods might prefer it. In HSE06, r²SCAN, TASK and LAK it has a moment. In r²SCAN, TASK and LAK its carriers are neither clearly free nor clearly bound. In HSE06 its effect on the Fermi level is uncertain. In HSE06, r²SCAN, TASK and LAK a band edge isn't well defined."}], "agreement": {"margin": 0.01, "all methods": {"on_each_member's_sign": {"agree": 0, "disagree": 2, "too_close_to_tell": 1}, "on_each_pair's_order": {"agree": 3, "disagree": 0}}, "TASK against r²SCAN": {"on_each_member's_sign": {"agree": 2, "disagree": 1}, "on_each_pair's_order": {"agree": 3, "disagree": 0}, "mean_difference": -0.046, "mean_absolute_difference_as_percent_of_the_mean_size": 80.7, "mean_absolute_difference_in_changes_between_members_as_percent_of_their_mean_size": 23.9}, "LAK against r²SCAN": {"on_each_member's_sign": {"agree": 2, "disagree": 0, "too_close_to_tell": 1}, "on_each_pair's_order": {"agree": 3, "disagree": 0}, "mean_difference": 0.0157, "mean_absolute_difference_as_percent_of_the_mean_size": 27.5, "mean_absolute_difference_in_changes_between_members_as_percent_of_their_mean_size": 11.6}}}, {"quantity": "the change in the gap once the lattice is free, in eV", "methods_and_checks": ["Plane-wave PAW calculations in VASP 6.6.1 (our patched build) of ordered supercells with the undoped lattice, on r²SCAN's structures (with rVV10 in a layered host), with no spin–orbit coupling. Our own script unfolds their bands onto the host's. None of these functionals has the carriers' dynamical screening, which narrows a real doped crystal's gap, and only the hybrid has part of their exchange. The gap's narrowing by carriers missed our check: for Si in β-Ga₂O₃ and Zn in GaAs, HSE06 gave only about 12% of that inferred from measurements, and the meta-GGAs about 5%. For 11 isovalent dopants in tetrahedral hosts and In₂O₃, HSE06's change of gap, with the lattice free, always had the measured sign, and a median error of 0.02 eV, or 18% (15 to 34% in the meta-GGAs). It missed our check on the differences between one host's dopants. The array's shape matters. For 147 dopants in two shapes of cell, scaled to one concentration, r²SCAN's change of gap differed by a median of 0.012 eV (28% of it), and for one in ten by over 0.04 eV, or more than its own size. The edges are the host's own, at 0.33 of the way from Γ to Z and at Γ, and each is the mean of any states that the dopant splits, at one k-point of the cell. Its own states, a split-off one or another valley may lie further into the gap. To that is added the undoped host's change of gap, in r²SCAN, under the strain that would free the doped cell."], "members": [{"member": "4% of the Zn sites (4.9×10²⁰ cm⁻³)", "note": "In r²SCAN, TASK and LAK it has a moment.", "r²SCAN": -0.04, "TASK": -0.069, "LAK": -0.031}, {"member": "6.25% of the Zn sites (7.7×10²⁰ cm⁻³)", "note": "In r²SCAN, TASK and LAK it has a moment.", "r²SCAN": -0.012, "TASK": -0.059, "LAK": 0.002}, {"member": "11.1% of the Zn sites (1.4×10²¹ cm⁻³)", "note": "In HSE06, r²SCAN, TASK and LAK it has a moment.", "HSE06": -0.209, "r²SCAN": 0.047, "TASK": -0.015, "LAK": 0.071}, {"member": "25% of the Zn sites (3.1×10²¹ cm⁻³)", "note": "It lowers its site's symmetry to the point group m. Another site or form lies close, and the other methods might prefer it. In HSE06, r²SCAN, TASK and LAK it has a moment. In r²SCAN, TASK and LAK its carriers are neither clearly free nor clearly bound. In HSE06 its effect on the Fermi level is uncertain. In HSE06, r²SCAN, TASK and LAK a band edge isn't well defined."}], "agreement": {"margin": 0.01, "all methods": {"on_each_member's_sign": {"agree": 1, "disagree": 1, "too_close_to_tell": 1}, "on_each_pair's_order": {"agree": 2, "disagree": 0, "too_close_to_tell": 1}}, "TASK against r²SCAN": {"on_each_member's_sign": {"agree": 2, "disagree": 1}, "on_each_pair's_order": {"agree": 2, "disagree": 0, "too_close_to_tell": 1}, "mean_difference": -0.046, "mean_absolute_difference_as_percent_of_the_mean_size": 139.4, "mean_absolute_difference_in_changes_between_members_as_percent_of_their_mean_size": 37.9}, "LAK against r²SCAN": {"on_each_member's_sign": {"agree": 2, "disagree": 0, "too_close_to_tell": 1}, "on_each_pair's_order": {"agree": 3, "disagree": 0}, "mean_difference": 0.0157, "mean_absolute_difference_as_percent_of_the_mean_size": 47.5, "mean_absolute_difference_in_changes_between_members_as_percent_of_their_mean_size": 17.2}}}, {"quantity": "the Fermi level's depth into the conduction band, in eV", "methods_and_checks": ["Plane-wave PAW calculations in VASP 6.6.1 (our patched build) of ordered supercells with the undoped lattice, on r²SCAN's structures (with rVV10 in a layered host), with no spin–orbit coupling. Our own script unfolds their bands onto the host's. The rise of the absorption edge, or of the Fermi level over the valence edge, missed our check: for 10 donors in oxides and GaN, HSE06's was always above the measured one, by a median of 0.24 eV, or 82%, and the meta-GGAs' by 0.23 to 0.29 eV. It had the right order in 39 of the 41 pairs of one lab's samples that differ by over 0.05 eV. Between two shapes of cell, for 120 donors and acceptors in r²SCAN, the dopant's effect on the Fermi level differed by a median of 0.006 eV (2% of its depth), and for one in ten by over 0.04 eV (9%). Its effect on the mass differed by under 4% of the mass for nine in ten."], "members": [{"member": "4% of the Zn sites (4.9×10²⁰ cm⁻³)", "note": "In r²SCAN, TASK and LAK it has a moment.", "r²SCAN": 1.121, "TASK": 1.042, "LAK": 1.091}, {"member": "6.25% of the Zn sites (7.7×10²⁰ cm⁻³)", "note": "In r²SCAN, TASK and LAK it has a moment.", "r²SCAN": 1.402, "TASK": 1.321, "LAK": 1.372}, {"member": "11.1% of the Zn sites (1.4×10²¹ cm⁻³)", "note": "In HSE06, r²SCAN, TASK and LAK it has a moment.", "HSE06": 1.943, "r²SCAN": 1.828, "TASK": 1.758, "LAK": 1.799}, {"member": "25% of the Zn sites (3.1×10²¹ cm⁻³)", "note": "It lowers its site's symmetry to the point group m. Another site or form lies close, and the other methods might prefer it. In HSE06, r²SCAN, TASK and LAK it has a moment. In r²SCAN, TASK and LAK its carriers are neither clearly free nor clearly bound. In HSE06 its effect on the Fermi level is uncertain. In HSE06, r²SCAN, TASK and LAK a band edge isn't well defined.", "HSE06": 2.304}], "agreement": {"margin": 0.03, "all methods": {"on_each_member's_sign": {"agree": 3, "disagree": 0}, "on_each_pair's_order": {"agree": 3, "disagree": 0}}, "TASK against r²SCAN": {"on_each_member's_sign": {"agree": 3, "disagree": 0}, "on_each_pair's_order": {"agree": 3, "disagree": 0}, "mean_difference": -0.0767, "mean_absolute_difference_as_percent_of_the_mean_size": 5.3, "mean_absolute_difference_in_changes_between_members_as_percent_of_their_mean_size": 1.6}, "LAK against r²SCAN": {"on_each_member's_sign": {"agree": 3, "disagree": 0}, "on_each_pair's_order": {"agree": 3, "disagree": 0}, "mean_difference": -0.0297, "mean_absolute_difference_as_percent_of_the_mean_size": 2.0, "mean_absolute_difference_in_changes_between_members_as_percent_of_their_mean_size": 0.1}}}, {"quantity": "the electrons' optical mass, in free electron masses", "methods_and_checks": ["Plane-wave PAW calculations in VASP 6.6.1 (our patched build) of ordered supercells with the undoped lattice, on r²SCAN's structures (with rVV10 in a layered host), with no spin–orbit coupling. Our own script unfolds their bands onto the host's. The masses missed our check against measured plasma energies: for 10 pairs of host and dopant, HSE06's median error was 32%, and the meta-GGAs' 19 to 34%. In HSE06, Mo in In₂O₃ got no mass, and counts as a miss. P in Ge was within 1%, Sn in In₂O₃ about 10% too light, C in GaAs 45% too heavy, and Nb in SrTiO₃ 65% too light. Two labs' masses for Al in ZnO themselves differ by a factor of 1.8. Between two shapes of cell, for 120 donors and acceptors in r²SCAN, the dopant's effect on the Fermi level differed by a median of 0.006 eV (2% of its depth), and for one in ten by over 0.04 eV (9%). Its effect on the mass differed by under 4% of the mass for nine in ten."], "members": [{"member": "4% of the Zn sites (4.9×10²⁰ cm⁻³)", "note": "In r²SCAN, TASK and LAK it has a moment.", "r²SCAN": 0.411, "TASK": 0.414, "LAK": 0.413}, {"member": "6.25% of the Zn sites (7.7×10²⁰ cm⁻³)", "note": "In r²SCAN, TASK and LAK it has a moment.", "r²SCAN": 0.498, "TASK": 0.507, "LAK": 0.497}, {"member": "11.1% of the Zn sites (1.4×10²¹ cm⁻³)", "note": "In HSE06, r²SCAN, TASK and LAK it has a moment.", "HSE06": 0.594, "r²SCAN": 0.633, "TASK": 0.634, "LAK": 0.623}, {"member": "25% of the Zn sites (3.1×10²¹ cm⁻³)", "note": "It lowers its site's symmetry to the point group m. Another site or form lies close, and the other methods might prefer it. In HSE06, r²SCAN, TASK and LAK it has a moment. In r²SCAN, TASK and LAK its carriers are neither clearly free nor clearly bound. In HSE06 its effect on the Fermi level is uncertain. In HSE06, r²SCAN, TASK and LAK a band edge isn't well defined.", "HSE06": 0.682}], "agreement": {"margin": 0.05, "all methods": {"on_each_member's_sign": {"agree": 3, "disagree": 0}, "on_each_pair's_order": {"agree": 3, "disagree": 0}}, "TASK against r²SCAN": {"on_each_member's_sign": {"agree": 3, "disagree": 0}, "on_each_pair's_order": {"agree": 3, "disagree": 0}, "mean_difference": 0.00433, "mean_absolute_difference_as_percent_of_the_mean_size": 0.8, "mean_absolute_difference_in_changes_between_members_as_percent_of_their_mean_size": 3.6}, "LAK against r²SCAN": {"on_each_member's_sign": {"agree": 3, "disagree": 0}, "on_each_pair's_order": {"agree": 3, "disagree": 0}, "mean_difference": -0.003, "mean_absolute_difference_as_percent_of_the_mean_size": 0.8, "mean_absolute_difference_in_changes_between_members_as_percent_of_their_mean_size": 5.4}}}, {"quantity": "the electrons' optical mass over that of the undoped host's rigid bands with as many, less one, in %", "methods_and_checks": ["Plane-wave PAW calculations in VASP 6.6.1 (our patched build) of ordered supercells with the undoped lattice, on r²SCAN's structures (with rVV10 in a layered host), with no spin–orbit coupling. Our own script unfolds their bands onto the host's. Between two shapes of cell, for 120 donors and acceptors in r²SCAN, the dopant's effect on the Fermi level differed by a median of 0.006 eV (2% of its depth), and for one in ten by over 0.04 eV (9%). Its effect on the mass differed by under 4% of the mass for nine in ten."], "members": [{"member": "4% of the Zn sites (4.9×10²⁰ cm⁻³)", "note": "In r²SCAN, TASK and LAK it has a moment.", "r²SCAN": -1.0, "TASK": -2.0, "LAK": -1.0}, {"member": "6.25% of the Zn sites (7.7×10²⁰ cm⁻³)", "note": "In r²SCAN, TASK and LAK it has a moment.", "r²SCAN": 0.0, "TASK": 0.0, "LAK": 0.0}, {"member": "11.1% of the Zn sites (1.4×10²¹ cm⁻³)", "note": "In HSE06, r²SCAN, TASK and LAK it has a moment.", "HSE06": -4.0, "r²SCAN": 0.0, "TASK": 0.0, "LAK": 0.0}, {"member": "25% of the Zn sites (3.1×10²¹ cm⁻³)", "note": "It lowers its site's symmetry to the point group m. Another site or form lies close, and the other methods might prefer it. In HSE06, r²SCAN, TASK and LAK it has a moment. In r²SCAN, TASK and LAK its carriers are neither clearly free nor clearly bound. In HSE06 its effect on the Fermi level is uncertain. In HSE06, r²SCAN, TASK and LAK a band edge isn't well defined.", "HSE06": 8.0}], "agreement": {"margin": 8.0, "all methods": {"on_each_member's_sign": {"agree": 0, "disagree": 0, "too_close_to_tell": 3}, "on_each_pair's_order": {"agree": 0, "disagree": 0, "too_close_to_tell": 3}}, "TASK against r²SCAN": {"on_each_member's_sign": {"agree": 0, "disagree": 0, "too_close_to_tell": 3}, "on_each_pair's_order": {"agree": 0, "disagree": 0, "too_close_to_tell": 3}, "mean_difference": -0.333, "mean_absolute_difference_as_percent_of_the_mean_size": null, "mean_absolute_difference_in_changes_between_members_as_percent_of_their_mean_size": null}, "LAK against r²SCAN": {"on_each_member's_sign": {"agree": 0, "disagree": 0, "too_close_to_tell": 3}, "on_each_pair's_order": {"agree": 0, "disagree": 0, "too_close_to_tell": 3}, "mean_difference": 0.0, "mean_absolute_difference_as_percent_of_the_mean_size": null, "mean_absolute_difference_in_changes_between_members_as_percent_of_their_mean_size": null}}}, {"quantity": "the rise of the vertical absorption edge with electrons, at the undoped lattice, in eV", "methods_and_checks": ["Plane-wave PAW calculations in VASP 6.6.1 (our patched build) of ordered supercells with the undoped lattice, on r²SCAN's structures (with rVV10 in a layered host), with no spin–orbit coupling. Our own script unfolds their bands onto the host's. None of these functionals has the carriers' dynamical screening, which narrows a real doped crystal's gap, and only the hybrid has part of their exchange. The rise of the absorption edge, or of the Fermi level over the valence edge, missed our check: for 10 donors in oxides and GaN, HSE06's was always above the measured one, by a median of 0.24 eV, or 82%, and the meta-GGAs' by 0.23 to 0.29 eV. It had the right order in 39 of the 41 pairs of one lab's samples that differ by over 0.05 eV."], "members": [{"member": "4% of the Zn sites (4.9×10²⁰ cm⁻³)", "note": "In r²SCAN, TASK and LAK it has a moment.", "r²SCAN": 1.112, "TASK": 1.004, "LAK": 1.09}, {"member": "6.25% of the Zn sites (7.7×10²⁰ cm⁻³)", "note": "In r²SCAN, TASK and LAK it has a moment.", "r²SCAN": 1.453, "TASK": 1.328, "LAK": 1.435}, {"member": "11.1% of the Zn sites (1.4×10²¹ cm⁻³)", "note": "In HSE06, r²SCAN, TASK and LAK it has a moment.", "HSE06": 1.814, "r²SCAN": 1.955, "TASK": 1.822, "LAK": 1.95}, {"member": "25% of the Zn sites (3.1×10²¹ cm⁻³)", "note": "It lowers its site's symmetry to the point group m. Another site or form lies close, and the other methods might prefer it. In HSE06, r²SCAN, TASK and LAK it has a moment. In r²SCAN, TASK and LAK its carriers are neither clearly free nor clearly bound. In HSE06 its effect on the Fermi level is uncertain. In HSE06, r²SCAN, TASK and LAK a band edge isn't well defined."}], "agreement": {"margin": 0.03, "all methods": {"on_each_member's_sign": {"agree": 3, "disagree": 0}, "on_each_pair's_order": {"agree": 3, "disagree": 0}}, "TASK against r²SCAN": {"on_each_member's_sign": {"agree": 3, "disagree": 0}, "on_each_pair's_order": {"agree": 3, "disagree": 0}, "mean_difference": -0.122, "mean_absolute_difference_as_percent_of_the_mean_size": 8.1, "mean_absolute_difference_in_changes_between_members_as_percent_of_their_mean_size": 3.0}, "LAK against r²SCAN": {"on_each_member's_sign": {"agree": 3, "disagree": 0}, "on_each_pair's_order": {"agree": 3, "disagree": 0}, "mean_difference": -0.015, "mean_absolute_difference_as_percent_of_the_mean_size": 1.0, "mean_absolute_difference_in_changes_between_members_as_percent_of_their_mean_size": 2.0}}}, {"quantity": "the lattice's mean linear strain over the dopants' density, in Å³", "methods_and_checks": [{"for": ["4% of the Zn sites (4.9×10²⁰ cm⁻³)", "6.25% of the Zn sites (7.7×10²⁰ cm⁻³)", "11.1% of the Zn sites (1.4×10²¹ cm⁻³)"], "about": "r²SCAN in VASP 6.6.1 (our patched build): the stress of an ordered supercell, relaxed at the undoped lattice, over the host's stiffness. Against measured lattices, for 17 dopants in Si, Ge, diamond, GaAs, GaSb and two oxides, the median error in the strain over the dopants' density was 0.25 Å³, or 9%, with every sign right, which passed our check. In those oxides, Nb's in SrTiO₃ was 1% too large, and Sn's in In₂O₃ 37% too small. It has no layered host."}, {"for": ["25% of the Zn sites (3.1×10²¹ cm⁻³)"], "about": "r²SCAN in VASP 6.6.1 (our patched build): the stress of an ordered supercell, relaxed at the undoped lattice, over the host's stiffness. Against measured lattices, for 17 dopants in Si, Ge, diamond, GaAs, GaSb and two oxides, the median error in the strain over the dopants' density was 0.25 Å³, or 9%, with every sign right, which passed our check. In those oxides, Nb's in SrTiO₃ was 1% too large, and Sn's in In₂O₃ 37% too small. It has no layered host. "}], "members": [{"member": "4% of the Zn sites (4.9×10²⁰ cm⁻³)", "note": "In r²SCAN, TASK and LAK it has a moment.", "r²SCAN": 4.8}, {"member": "6.25% of the Zn sites (7.7×10²⁰ cm⁻³)", "note": "In r²SCAN, TASK and LAK it has a moment.", "r²SCAN": 4.73}, {"member": "11.1% of the Zn sites (1.4×10²¹ cm⁻³)", "note": "In HSE06, r²SCAN, TASK and LAK it has a moment.", "r²SCAN": 4.75}, {"member": "25% of the Zn sites (3.1×10²¹ cm⁻³)", "note": "It lowers its site's symmetry to the point group m. Another site or form lies close, and the other methods might prefer it. In HSE06, r²SCAN, TASK and LAK it has a moment. In r²SCAN, TASK and LAK its carriers are neither clearly free nor clearly bound. In HSE06 its effect on the Fermi level is uncertain. In HSE06, r²SCAN, TASK and LAK a band edge isn't well defined.", "r²SCAN": 3.09}]}]}